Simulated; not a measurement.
{"formula": "Cs4K2BiP", "space_group": "P-6m2", "property": "electric field gradients and quadrupole couplings", "method": {"name": "r²SCAN+rVV10", "program": "dft", "known_error": "In our tests on 74 crystals, 83 quadrupole couplings of various elements lay typically 10% from the measured ones, and within 25% four times in five, though small ones can be far off."}, "notes": ["The gradients are for atoms at rest. Vzz is the tensor's principal value of largest size. A coupling is the size of eQVzz/h, for the isotope's tabulated quadrupole moment Q (Stone, IAEA, INDC(NDS)-0833, 2021, and for Bi arXiv:2503.19488). A site's number counts its element's sites in the structure's order. The gradients are calculated with harder PAW data than usual, which can change the gradients at elements other than Bi by about a tenth.", "Spin–orbit coupling is left out, which can move the gradients at and beside Bi. In our tests it moved some heavy elements' by next to nothing, and Bi's in Bi₂Se₃ by over half.", "The remaining notes are on the crystal's structure and ground state.", "The ground state's two gaps alone don't show whether spin–orbit coupling has inverted the bands.", "Without spin–orbit coupling, the gap in r²SCAN+rVV10 of a compound of Pb, Bi or Po can be far wider than the real one, as it is in PbTe and Bi₂Te₃.", "With spin–orbit coupling a gap in r²SCAN+rVV10 is usually too narrow, unless the bands are inverted, so it needn't be nearer the real one than the gap without."], "values": {"sites": {"Cs1": {"Vzz_1e21_V_per_m2": -3.8, "asymmetry": 0.0, "isotope": "133Cs", "quadrupole_coupling_size_MHz": 0.315, "highest_NQR_line_MHz": 0.068}, "Cs2": {"Vzz_1e21_V_per_m2": -6.89, "asymmetry": 0.0, "isotope": "133Cs", "quadrupole_coupling_size_MHz": 0.571, "highest_NQR_line_MHz": 0.122}, "K1": {"Vzz_1e21_V_per_m2": 4.15, "asymmetry": 0.0, "isotope": "39K", "quadrupole_coupling_size_MHz": 6.05, "highest_NQR_line_MHz": 3.02}, "K2": {"Vzz_1e21_V_per_m2": 3.78, "asymmetry": 0.0, "isotope": "39K", "quadrupole_coupling_size_MHz": 5.52, "highest_NQR_line_MHz": 2.76}, "Bi": {"Vzz_1e21_V_per_m2": 8.31, "asymmetry": 0.0, "Vzz_axis": "along c", "isotope": "209Bi", "quadrupole_coupling_size_MHz": 84.8, "highest_NQR_line_MHz": 14.1}, "P": {"Vzz_1e21_V_per_m2": -0.97, "asymmetry": 0.0}}}, "structure": {"cell": {"a": 6.042, "c": 11.669}, "sites": [["Cs", "2g", 0, 0, 0.3417], ["Cs", "2h", "1/3", "2/3", 0.1767], ["K", "1e", "2/3", "1/3", 0], ["K", "1f", "2/3", "1/3", 0.5], ["Bi", "1a", 0, 0, 0], ["P", "1d", "1/3", "2/3", 0.5]], "relaxed_in": "r²SCAN+rVV10", "starting_structure": "a calculated one from the Open Quantum Materials Database"}, "ground_state": {"method": "r²SCAN+rVV10", "program": "dft", "energy_above_hull_meV_per_atom": 25, "magnetic_order": "none"}, "notes_on_the_results": {"notes": ["By Löwdin's projections, Bi's p orbital along the axis of Vzz holds 1.34 electrons, and the two across it 1.40 each on average. These counts move charge from anions to cations, so they compare only between sites with like neighbours, and to about 0.03 electron. In our tests an imbalance of under 0.2 electron followed the gradient poorly."]}, "run_times": {"this_property": ["r²SCAN+rVV10 single point with electric field gradients (8 atoms, 144 k-points, 800 eV cutoff): 2.3 min on 4 vCPUs (Intel Xeon).", "r²SCAN+rVV10 single point (8 atoms, 144 k-points): 36 s on 4 vCPUs (Intel Xeon).", "Together these used 12 vCPU-minutes."]}}